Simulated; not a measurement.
{"material": "amorphous Hf₅₉Al₄₁ oxide", "nominal_atomic_percent": {"Al": 14.67, "Hf": 21.11, "O": 64.22}, "how_its_cells_were_made": "The learned potential PET-MAD-S 1.6 cooled 6 melts of about 100 atoms (starting temperature 4300 to 4500 K) at 94 to 98 K/ps, with its pressure corrected to DFT's, to 45% of their starting temperature, and then to 300 K in a few ps. VASP, in r²SCAN+rVV10 without spin, then relaxed each glass's atoms and volume at 0 K. Springs kept the hot anions from pairing. So fast a quench leaves more disorder than a real glass has, and the composition may really crystallise or unmix.", "cell": "Number 2 of 6. One cell's values scatter about the glass's.", "atoms_in_the_cell": {"Al": 14, "Hf": 21, "O": 63}, "structure": {"method": "A learned potential's quench, last relaxed in r²SCAN+rVV10 by our DFT code.", "cubic_cell_side_angstrom": 10.427, "positions_angstrom": {"Al": [[7.12, 6.82, 6.93], [9.43, 2.93, 3.38], [3.77, 3.77, 3.22], [3.0, 9.37, 1.69], [6.87, 5.82, 9.41], [7.55, 3.51, 0.4], [1.51, 1.83, 2.87], [0.52, 7.33, 2.56], [4.97, 2.79, 10.34], [0.18, 4.16, 5.59], [5.74, 3.48, 7.93], [4.87, 8.52, 10.15], [2.41, 5.7, 4.46], [6.05, 2.5, 2.45]], "Hf": [[8.21, 9.17, 9.12], [10.41, 7.29, 6.42], [4.77, 0.54, 4.33], [2.71, 0.89, 9.88], [7.68, 4.05, 5.72], [8.04, 0.91, 6.21], [4.56, 5.92, 1.13], [2.1, 9.37, 4.75], [2.42, 2.22, 5.89], [8.5, 8.6, 4.01], [0.79, 7.55, 9.51], [0.83, 10.33, 7.72], [5.1, 0.36, 7.4], [1.15, 4.68, 1.26], [10.36, 10.38, 1.02], [2.58, 4.59, 8.69], [3.68, 7.78, 7.04], [10.1, 2.9, 8.54], [7.13, 0.01, 1.29], [8.03, 5.45, 2.59], [5.36, 6.88, 4.19]], "O": [[7.8, 5.31, 0.47], [8.57, 0.41, 0.01], [9.68, 1.2, 7.44], [8.53, 3.01, 9.55], [9.17, 7.06, 2.77], [9.36, 3.96, 6.85], [4.95, 2.6, 3.79], [6.05, 4.08, 9.66], [6.79, 2.61, 6.81], [1.0, 5.72, 5.63], [8.24, 2.29, 4.69], [7.56, 7.3, 8.57], [1.46, 5.92, 3.0], [3.79, 7.83, 1.07], [9.75, 8.66, 10.42], [1.4, 3.46, 7.17], [0.42, 8.15, 4.39], [4.29, 1.69, 6.04], [10.22, 1.54, 2.41], [2.95, 5.24, 0.2], [5.54, 7.22, 6.3], [2.68, 6.62, 8.36], [6.23, 6.4, 2.28], [0.63, 6.6, 0.81], [0.83, 4.03, 9.76], [7.15, 10.33, 7.9], [9.0, 9.91, 5.34], [0.63, 1.15, 9.6], [6.39, 1.96, 0.7], [3.29, 7.15, 5.05], [6.55, 8.44, 3.9], [9.16, 4.58, 4.35], [1.67, 8.51, 6.7], [4.59, 9.0, 8.42], [2.69, 0.9, 7.85], [3.23, 2.78, 10.0], [4.89, 3.73, 1.57], [6.19, 0.73, 2.89], [0.05, 6.34, 8.15], [9.83, 4.17, 2.01], [1.24, 8.9, 2.08], [0.6, 2.81, 4.48], [8.45, 7.17, 5.83], [2.93, 4.0, 4.83], [3.7, 9.38, 3.33], [6.68, 5.37, 4.53], [1.98, 0.66, 1.44], [1.23, 0.43, 5.81], [9.86, 8.84, 7.88], [6.88, 5.13, 7.51], [3.98, 5.58, 3.19], [5.39, 6.71, 9.88], [5.21, 1.84, 8.76], [8.72, 9.77, 2.35], [7.59, 3.36, 2.32], [2.29, 3.3, 2.3], [4.13, 10.16, 0.41], [4.16, 4.18, 7.66], [6.58, 9.0, 0.09], [1.77, 9.33, 9.45], [2.65, 1.09, 4.03], [3.84, 9.59, 5.92], [6.22, 0.16, 5.64]]}}, "density": {"method": "The volume that VASP's r²SCAN+rVV10 gave after the learned potential's quench.", "known_error": "It was 4% from the measured density (root mean square) in 45 oxide glasses and dense films.", "g_per_cm3": 7.52}, "thermal_conductivity": {"method": "Calculated by the harmonic theory of Allen and Feldman, in r²SCAN+rVV10 without spin, by our plane-wave PAW DFT code. That relaxed the cell's atoms again at its volume, to 0.003 eV/Å, and found its force constants by perturbation theory, at 500 eV and Γ. They were interpolated to 4×4×4 wavevectors, with the long-ranged forces of the Born charges. A mode's diffusivity sums its couplings to the others by the heat flux, and we gave that sum's delta function a Gaussian's standard deviation of 1.3 meV, which is four spacings of the lower half of the modes. The modes have Bose–Einstein statistics, and the structure is frozen at every temperature. Anharmonicity, the long free paths of sound waves, any electrons' heat and a film's interfaces are left out.", "known_error": "It usually reads low, and it failed its check on films. For about 55 bulk oxide glasses at room temperature, it gave a median 0.8 of the measured value, and 0.65 to 1.1 for eight in ten. About a quarter of those were measured as diffusivities, which we multiplied by our own heat capacities. For 19 oxide and nitride films the median was 0.8 too, but that range was 0.5 to 1.6, and it predicted the changes between one laboratory's films no better than assuming none. In–Zn and In–Ga–Zn oxides read 0.45 to 0.75, and no oxide of Hf or Zr could be checked. Other temperatures are nearly unchecked, and the cold values can be much lower still, as Si₃N₄'s was at 100 K.", "at_300_k_w_per_m_k": 0.867, "along_x_y_and_z_at_300_k_w_per_m_k": [0.851, 0.815, 0.936], "by_temperature_w_per_m_k": {"100 K": 0.371, "150 K": 0.543, "200 K": 0.682, "250 K": 0.789, "300 K": 0.867, "400 K": 0.969, "500 K": 1.03, "600 K": 1.06}}, "dielectric_response": {"method": "Perturbation theory in r²SCAN+rVV10 by our DFT code, on a shifted 2×2×2 mesh, with the ions' part from the harmonic modes at Γ. One soft mode can dominate that part in a cell.", "known_error": "These weren't themselves checked against measurements. In 356 oxide cells both constants were a median 2% above those of a method in VASP, whose static constant erred by about 25% against measured oxides. That one was 1.6 to 1.8 times too high for five of nine films with much La or Zr, and only 0.4 to 0.6 of the four highest measured constants, those of Nb₂O₅, SrTa₂O₆, LaLuO₃ and a bismuth borate.", "electronic_dielectric_constant": 3.86, "static_dielectric_constant": 17.0, "mean_born_charges_e": {"Al": 3.05, "Hf": 4.83, "O": -2.29}}, "run_times": ["r²SCAN+rVV10 relaxation, perturbation theory with a field and Allen–Feldman sums in our DFT code (98 atoms): 647 s on 16 vCPUs (AMD EPYC)."]}